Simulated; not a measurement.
{"formula": "Ca2HfZrP4", "space_group": "P2/m", "property": "plasma frequency and Fermi velocity", "method": {"name": "r²SCAN", "program": "The DFT code and BoltzTraP2 26.3.1", "known_error": "In our tests on 28 metals, its plasma frequencies missed the measured ones by 13% in the median and were mostly too high, most of all in the magnets Fe and FeSn, at 1.7 and 2.6 times the measured."}, "notes": ["BoltzTraP2 interpolated the bands from 6942 irreducible k-points. The sums over the Fermi surface are at 300 K, without spin–orbit coupling. The plasma frequency is Drude's, unscreened. All electrons are taken to have one mean free path λ, which isn't calculated. Correlations that make electrons heavier are left out."], "values": {"plasma_frequency_eV": 1.85, "rms_fermi_velocity_1e5_m_per_s": 5.15, "resistivity_times_mean_free_path_1e-16_ohm_m2": 76.8, "lowest_plasma_frequency_eV": 1.62, "highest_plasma_frequency_eV": 2.04, "resistivity_times_mean_free_path_along_best_axis_1e-16_ohm_m2": 63.8, "resistivity_times_mean_free_path_along_worst_axis_1e-16_ohm_m2": 96.4}, "structure": {"cell": {"a": 6.662, "b": 3.846, "c": 6.958, "beta": 108.61}, "sites": [["Ca", "1a", 0, 0, 0], ["Ca", "1e", 0.5, 0.5, 0], ["Hf", "1f", 0, 0.5, 0.5], ["Zr", "1g", 0.5, 0, 0.5], ["P", "2m", 0.2387, 0, 0.7226], ["P", "2n", 0.2567, 0.5, 0.2765]], "relaxed_in": "r²SCAN", "starting_structure": "a calculated one from the Alexandria database"}, "ground_state": {"method": "r²SCAN", "program": "dft", "energy_above_hull_meV_per_atom": 0, "magnetic_order": "none"}, "notes_on_the_results": {"notes": ["The plasma frequency is 2.04 eV at 6° from a, 1.87 along b and 1.62 at 6° from the normal to the ab plane, with a root mean square of 1.85. On their own k-mesh, these sums have 0.10 states per eV and atom at the Fermi level.", "The resistivity times λ is 63.8 × 10⁻¹⁶ Ω m² at 8° from a, 76.8 along b and 96.4 at 8° from the normal to the ab plane, with a harmonic mean of 76.8."]}, "run_times": {"this_property": ["r²SCAN single point with band energies, 11 runs (8 atoms, 250 k-points): from 6 s (bands at 320 k-points) to 36 s (bands at 2,439 k-points) on 16 vCPUs (AMD EPYC), summing to 3.3 min.", "BoltzTraP2, band interpolation and Boltzmann transport, 4 runs (8 atoms, 5 bands): from 3 s (126 irreducible k-points) to 26 s (2,439 irreducible k-points) on 4 vCPUs (Intel Xeon), summing to 38 s.", "BoltzTraP2, band interpolation and Boltzmann transport (8 atoms, 5 bands, 6,942 irreducible k-points): 2.5 min on 32 vCPUs (AMD EPYC).", "Together these used 2.2 vCPU-hours."]}}